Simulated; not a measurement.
{"formula": "Ta2GaAl", "space_group": "Cmcm", "property": "orbital make-up of the electronic states", "method": {"name": "r²SCAN, with Löwdin's projections of the states", "program": "our DFT code", "known_error": "In our tests on 61 crystals, our DFT code and VASP agreed within 0.05 eV on a centre and 1 point on a share nine times in ten, but another choice of orbitals often changes a share by 10 to 60% of itself, and typically moves a centre by 0.1 eV, or by 0.3 for an early metal's d and 0.7 for a metal's p."}, "notes": ["Our DFT code projects the states on free atoms' orbitals, made orthogonal by Löwdin's method, and our own script averages over energy, so counts and shares are approximate.", "A shell's centre is the mean energy of the middle 80% of its filled states, over all its element's atoms, and its marks are the means around their 10% and 90% points. Its count includes its share of the bonds, so a formally empty shell has one too.", "Energies are from the Fermi level, and states are counted down to −17 eV. A shell may have gaps between its marks, so its centre is a mean and needn't be a level. Weight in a distant band can pull a mark far out, and the centre too.", "Densities of states are of both spins, and are converged to about 5%, except beside narrow peaks and in dips. Those at the Fermi level are averaged over about 0.1 eV, so beside a steep edge they take in its tail.", "The rest of the states lies in shells that aren't named, such as most elements' outer s, or in no orbital, as between the atoms. Most metals' empty p shells aren't projected on, so their neighbours' counts and shares take in part of that weight.", "These states are calculated without spin–orbit coupling, which would split Ta 5d."], "structure": {"cell": {"a": 7.942, "b": 6.53, "c": 5.011}, "sites": [["Ta", "8g", 0.1911, 0.3367, 0.25], ["Ga", "4c", 0, 0.6631, 0.25], ["Al", "4a", 0, 0, 0]], "relaxed_in": "r²SCAN", "starting_structure": "a calculated one from the Alexandria database"}, "values": {"filled_shells": {"Ta 5d": {"electrons_per_atom": 4.1, "centre_eV": -2.08, "lower_mark_eV": -5.3, "upper_mark_eV": -0.5}, "Ga 4s": {"electrons_per_atom": 1.0, "centre_eV": -7.52, "lower_mark_eV": -9.9, "upper_mark_eV": -3.3}, "Ga 4p": {"electrons_per_atom": 2.4, "centre_eV": -3.61, "lower_mark_eV": -7.3, "upper_mark_eV": -1.1}, "Al 3p": {"electrons_per_atom": 2.3, "centre_eV": -4.06, "lower_mark_eV": -8.6, "upper_mark_eV": -1.4}}, "states_at_the_fermi_level_per_eV_per_atom": 0.43, "mean_states_per_eV_per_atom_in_ranges_from_the_fermi_level": {"−1.5 to 0 eV": 0.69, "−0.3 to 0 eV": 0.47, "0 to 0.3 eV": 0.44, "0 to 1.5 eV": 0.46}, "shares_at_the_fermi_level_percent": {"Ta 5d": 78, "Ga 4p": 10, "Al 3p": 4, "Ga 4s": 1, "the rest": 6}, "states_at_the_fermi_level_per_eV_per_atom_of_its_element": {"Ta 5d": 0.68, "Ga 4s": 0.015, "Ga 4p": 0.18, "Al 3p": 0.067}}, "ground_state": {"method": "r²SCAN", "program": "our DFT code", "energy_above_hull_meV_per_atom": 76, "magnetic_order": "none"}, "notes_on_the_results": {"notes": ["Within 1.5 eV of the Fermi level the density of states, per eV and atom and averaged over about 0.1 eV, is highest (0.96) at −1.30 eV. Within 1.5 eV of the Fermi level it is lowest (0.35) at +0.45 eV."]}, "run_times": {"this_property": ["Our DFT code, r²SCAN single point with density of states (8 atoms, 7×7×7 k-mesh, 13×13×13 k-mesh for the density of states): 17 s on 16 vCPUs (AMD EPYC)."]}}